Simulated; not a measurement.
{"step": "Co(CH2CHCH2)(CO)* → Co(CO)* + CH2CHCH2*", "face": "CoSi₂(110)", "about": "Part of a network of reactions for the thermal atomic layer deposition of CoSi2 on itself. The slab was cut from the crystal at rev-vdW-DF2's lattice (a = 5.349 Å), and is 7.6 Å thick, with its lowest 60% of atoms held and Co and Si outermost. In rev-vdW-DF2 its surface energy is 16% above that of the lowest face that was tried, (111), at chemical potentials midway between those of the film's equilibria with its two neighbouring solids. In rev-vdW-DF2's tests of this slab with Cl, CO and an adatom, a finer k-mesh than the energies' moved an energy of adsorption by up to 0.03 eV (1.8%), a wider cell (where the site was the same) by 0.02 eV (1.3%), and more held layers by 0.03 eV (1.8%), where the percentages are of those energies' mean size.", "method": "Plane-wave PAW DFT in our DFT code. rev-vdW-DF2 made the structures and vibrations, from starts that learned potentials proposed, and r²SCAN+rVV10, optB88-vdW and RPBE are single points on those structures. optB88-vdW is close kin to rev-vdW-DF2, so their agreement shows little, and RPBE has no dispersion, so it binds large fragments too weakly. A star marks what is adsorbed. Each fragment is alone in its cell on a clean face, where a film that grows is crowded and rough. Energies are electronic, with no zero-point energy unless they say so. The slab is Co30Si60, with its lowest 54 atoms held, in a cell of 1.21 nm² by 25 Å, with a dipole correction. Its k-mesh is 2×2 shifted for structures and 3×3 shifted for energies, which are extrapolated from a Gaussian smearing of 0.2 eV. Each energy had a search for lower electronic states. rev-vdW-DF2's also tested for a magnet, and the other methods have spin only where it found one. Wavenumbers are with the slab held still, so by the reduced mass the stretch of a bond to one of its atoms is too low, by up to about half where that atom is much the lighter. Reactants and products are each at their lowest found, and apart, from runs that aren't among those timed here. Atoms count as bonded within 1.22 times the sum of their covalent radii plus 0.1 Å, and hollows of different stacking aren't told apart.", "search": "The learned potential PET-MAD began 32 scans, and refined the lowest, which it also tried at 24 other places. Another learned potential climbed from 32 copies of the lowest tops. DFT tried 2 of the lowest paths, and a lower one may exist. Moves between sites and conformers are taken to be faster than the step. One calculator jumped between all these structures, which is the likely cause of any warning on its trajectory's energy.", "known_errors": ["Against 15 barriers of small molecules on Ru, Rh, Ir and NiAl, derived from measurements (three are those of functionals that match molecular beams, one of them RPBE), the mean absolute error was 0.41 eV (46% of the mean size) in rev-vdW-DF2, 0.50 (55%) in r²SCAN+rVV10, 0.35 (39%) in optB88-vdW and 0.16 (18%) in RPBE. On average rev-vdW-DF2 put the 7 from the gas 0.56 eV (77%) too low, the 5 splittings on the surface 0.29 eV (31%) too low and the 3 recombinations 0.28 eV (22%) too high. In rev-vdW-DF2, 29 differences between them of over 0.2 eV (0.87 on average) were 58% off, and 86% had the right sign. So rev-vdW-DF2 missed our pass mark (0.2 eV and 25%, with differences under 50% off and 85% right in sign). RPBE met it. Trends between faces are barely tested. No measured case had a halogen, a precursor or a large ligand, or was on Mo or a silicide.", "In all 26 whole reactions that were checked against tabulated enthalpies (of metal halides, carbonyls and RuO₄), all four methods put the way from the gaseous precursor to the film too far uphill, by a mean 1.6 to 1.9 eV a molecule (47% to 57% of the mean size). Their spread doesn't show this error, and how it's shared among the steps is unknown.", "A random 162 steps were searched again on PET-MAD alone, about three times as hard and from another seed. In rev-vdW-DF2 its top was over 0.1 eV lower (about 14% of a typical barrier) in 24, and that much higher in 11. Only 10 of the lower ones were converged saddles that lead to the products, and those were at most 0.5 eV lower.", "As a test of the program alone, VASP made r²SCAN+rVV10 single points on the same structures for 1099 steps of smaller fragments without spin. Its barriers differed from our DFT code's by a mean 0.004 eV (0.6% of their mean size), and by at most 0.03."], "outcome": "The top is a saddle that was converged on DFT's forces, with a negative curvature along its mode. DFT relaxations from its two sides gave the structures before and after it. Those could stop at 0.05 eV/Å, so either may be a shelf and no true minimum.", "top_above_the_reactants_eV": {"rev-vdW-DF2": 1.33, "r²SCAN+rVV10": 1.34, "optB88-vdW": 1.37, "RPBE": 1.48, "range": "0.15 eV, 11% of their mean size (0.04 eV without RPBE)"}, "reaction_energy_eV": {"rev-vdW-DF2": -1.29, "r²SCAN+rVV10": -1.43, "optB88-vdW": -1.18, "RPBE": -1.29, "range": "0.25 eV, 19% of their mean size (0.25 eV without RPBE)", "signs": "agree"}, "rates": {"about": "By transition-state theory, at kT/h over the highest in free energy of the top and the two sides, with no tunnelling, diffusion or count of equivalent paths. Where two fragments meet, a constant is per site, and is to be multiplied by both coverages. The adsorbate's atoms vibrate harmonically on a rigid slab, with imaginary modes and those under 50 cm⁻¹ raised to that, which understates the entropy of what is loosely bound.", "°C": [200, 300, 400], "forward": {"rev-vdW-DF2_zero_point_change_to_the_top_eV": -0.11, "rev-vdW-DF2_prefactor_over_the_top_at_300_°C_per_s": "2.4e+12", "log10_rate_constant_per_s": {"rev-vdW-DF2": [-0.6, 1.7, 3.3], "r²SCAN+rVV10": [-0.8, 1.5, 3.1], "optB88-vdW": [-1.1, 1.3, 2.9], "RPBE": [-2.2, 0.4, 2.1], "range": [1.6, 1.3, 1.2], "range_without_RPBE": [0.5, 0.4, 0.4]}}, "backward": {"rev-vdW-DF2_zero_point_change_to_the_top_eV": -0.11, "rev-vdW-DF2_prefactor_over_the_top_at_300_°C_per_s": "1.5e+12", "log10_rate_constant_per_s": {"rev-vdW-DF2": [-14.6, -9.9, -6.6], "r²SCAN+rVV10": [-16.2, -11.3, -7.8], "optB88-vdW": [-13.8, -9.3, -6.1], "RPBE": [-16.1, -11.2, -7.7], "range": [2.4, 2.0, 1.7], "range_without_RPBE": [2.4, 2.0, 1.7]}}}, "in_rev-vdW-DF2": {"apart": {"Co(CH2CHCH2)(CO)*": "Co to 2 Co and 2 Si; C to 1 Co; C to 1 Co and 1 Si", "Co(CO)*": "Co to 4 Co and 6 Si", "CH2CHCH2*": "C to 1 Co and 1 Si; C to 1 Co; C to 1 Si"}, "along_the_path": {"before": {"eV_against_the_top_on_the_structures_mesh": -0.08, "parting_Co1–C2_Å": 2.25, "bonded": "Co to 2 Co and 2 Si; C to 1 Co; C to 1 Si; C to 1 Co and 1 Si"}, "top": {"eV_against_the_top_on_the_structures_mesh": 0.0, "parting_Co1–C2_Å": 2.66, "bonded": "Co to 2 Co and 2 Si; C to 1 Co and 1 Si (×2); C to 1 Si; H to 1 Co"}, "after": {"eV_against_the_top_on_the_structures_mesh": -0.38, "parting_Co1–C2_Å": 3.71, "bonded": "Co to 2 Co and 2 Si; C to 1 Si (×2); C to 1 Co and 1 Si"}}, "at_the_top": {"bonds_to_the_slab_Å": {"Co1–Si(s)": [2.15, 2.28], "Co1–Co(s)": [2.4, 2.56], "C2–Co(s)": [2.19], "C2–Si(s)": [2.26], "C5–Si(s)": [2.03], "C7–Si(s)": [1.99], "C7–Co(s)": [2.25], "H9–Co(s)": [1.84]}, "own_bonds_Å": {"Co1–H4": 1.83, "C2–H4": 1.16, "C2–C5": 1.55, "C5–C7": 1.54, "C7–H9": 1.16, "Co1–C10": 1.75, "C10–O11": 1.16}, "bader_charge_e": -1.71, "bader_charges_e": {"Co1": 0.0, "C2": -0.37, "C5": -0.49, "C7": -0.64, "C10": 0.83, "O11": -1.12}, "work_function_eV": {"clean": 5.09, "with_it": 4.79}, "d_band_centre_of_the_bonded_atoms_when_clean_eV": -1.17, "largest_move_of_a_slab_atom_Å": 0.2, "wavenumbers_cm-1": "104i 40 62 141 173 226 231 268 334 402 431 432 453 530 545 604 694 781 969 1005 1035 1101 1114 1167 1247 1291 1432 1960 2231 2392 2878 2894 2947", "structure_Å": "Co1 0.00 0.00 1.63; C2 1.99 -1.77 1.60; H3 1.85 -2.62 2.29; H4 1.49 -0.89 2.19; C5 3.50 -1.40 1.56; H6 3.96 -1.83 2.47; C7 3.90 0.09 1.53; H8 3.52 0.64 2.42; H9 5.03 0.13 1.78; C10 -0.16 1.31 2.78; O11 -0.24 2.20 3.51; Co(s) -0.90 1.79 0.04; Co(s) 0.46 -1.74 0.04; Si(s) 1.02 0.56 -0.17; Si(s) -1.56 -0.54 0.07; Si(s) 2.15 -3.17 -0.15; Si(s) 4.64 -2.20 0.07; Co(s) 5.58 0.03 0.03; Si(s) 3.58 1.34 0.02"}}, "run_times": ["a search for a fragment's poses with the learned potential PET-MAD (101 atoms): 1,790 s on 16 vCPUs (Intel Xeon).", "a search for a step's saddles with the learned potential PET-MAD (101 atoms): 5,352 s on 16 vCPUs (Intel Xeon).", "rev-vdW-DF2 search for a saddle and its ends in our DFT code, with the learned potential PET-MAD choosing the steps (101 atoms): 682 s on 16 vCPUs (Intel Xeon).", "rev-vdW-DF2 relaxation of a slab in our DFT code (90 atoms): 25 s on 16 vCPUs (AMD EPYC).", "rev-vdW-DF2 single point on a slab in our DFT code, with a search for lower electronic states, 3 runs (90 to 101 atoms): 59 to 470 s each on 16 vCPUs (AMD EPYC, Intel Xeon).", "r²SCAN+rVV10 single point on a slab in our DFT code, with a search for lower electronic states, 2 runs (90 to 101 atoms): 132 to 371 s each on 16 vCPUs (AMD EPYC, Intel Xeon).", "optB88-vdW single point on a slab in our DFT code, with a search for lower electronic states, 2 runs (90 to 101 atoms): 154 to 178 s each on 16 vCPUs (Intel Xeon).", "RPBE single point on a slab in our DFT code, with a search for lower electronic states, 2 runs (90 to 101 atoms): 38 to 96 s each on 16 vCPUs (AMD EPYC, Intel Xeon).", "searches for saddles and their ends with a learned potential, and not DFT (101 atoms): 42 s on one shared H100.", "rev-vdW-DF2 force constants of an adsorbate by finite differences in our DFT code, 2 runs (101 atoms): 586 to 925 s each on 16 vCPUs (AMD EPYC)."]}